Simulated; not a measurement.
{"formula": "Ti3Fe4Ga", "space_group": "P4/mmm", "property": "magnetic moments under pressure", "method": {"name": "r²SCAN, from cells of slightly less and more volume with the shape and atoms relaxed, at 0 K", "program": "dft", "known_error": "In our tests of r²SCAN on three strongly magnetic metals, the net moment's fall with pressure was within 12% of the measured one in two of them, but three times too small in YFe₂, and in 29 crystals whose d ln m/d ln V was 1 or more, another meta-GGA found no magnetic order in half, and typically differed by a factor of two in the rest."}, "notes": ["The remaining notes are on the crystal's structure and ground state.", "r²SCAN puts the magnetic metals Cr, Fe and Co too low in energy beside many of their compounds, so one that has been made can seem unstable, most of all where that element is among its competing phases.", "r²SCAN can give a metal moments that are too large, or that the real one lacks, and can choose the wrong order."], "values": {"log_moment_slope_with_log_volume": 2.52, "hydrostatic_bulk_modulus_GPa": 107}, "structure": {"cell": {"a": 3.063, "c": 11.459}, "sites": [["Ti", "1a", 0, 0, 0], ["Ti", "2g", 0, 0, 0.2576], ["Fe", "2h", 0.5, 0.5, 0.1298], ["Fe", "2h", 0.5, 0.5, 0.3865], ["Ga", "1b", 0, 0, 0.5]], "relaxed_in": "r²SCAN", "starting_structure": "a calculated one from the Alexandria database"}, "ground_state": {"method": "r²SCAN", "program": "dft", "energy_above_hull_meV_per_atom": 127, "magnetic_order": "ferrimagnetic"}, "notes_on_the_results": {"notes": ["With 2% less and more volume (steps of 0.02 in ln V), and the shape and atoms relaxed, in the same magnetic order, the pressure changes by +1.97 and −2.32 GPa, which is a bulk modulus of 107 GPa. Each 1% of volume changes a by 0.28% and c by 0.45%.", "The integral of the spin density's size, which is 1.66 μB per atom, changes by −5.87% when squeezed and by +4.20% when stretched, so d ln m/d ln V is 2.52. The net moment changes by −0.329 and +0.189 μB per formula unit."]}, "run_times": {"this_property": ["r²SCAN relaxation in a fixed cell, 7 runs (8 atoms, 768 k-points, spin-polarised): from 16 s to 28 s (both of those: 3 steps) on 16 vCPUs (Intel Xeon), summing to 2.5 min."]}}